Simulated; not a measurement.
{"formula": "Ti2Ta2Zn", "space_group": "Fmmm", "property": "relaxed structure and formation energy", "method": {"name": "r²SCAN", "program": "our DFT code", "known_error": "On alloys and other crystals with few anions or none in our tests, it missed measured formation enthalpies by 0.05 eV per atom and volumes by 1.5% on average. Its competing phases and elements may have used any of our builds. Put on one zero, their energies agreed within 0.13 meV per atom in nine of ten, but about one magnetic run in fifty ended in another state."}, "notes": ["A learned potential took the relaxation's first steps, and DFT finished it. No distortion of lower symmetry was looked for, except any that an order of spins or orbitals brings, so the crystal may be unstable against one.", "The values with spin–orbit coupling rest on a further run, with no atom moved and the spins started along c. All the others leave it out.", "The hull is built from a list of measured and predicted phases of these elements, in the same method. Most of those were relaxed by a learned potential and then loosely by DFT, which in a few left the potential's cell as it was.", "In our tests the cohesive energies of 22 transition metals missed by 0.4 eV per atom on average, and a compound carries its elements' errors in proportion.", "The states at the Fermi level are averaged over about 0.1 eV.", "The formation energy is relative to ω-Ti (lower in r²SCAN than its usual form), bcc Ta and hcp Zn.", "Our list of phases has no other structure of this formula, so none was compared.", "r²SCAN can give a metal moments that are too large, or that the real one lacks, and can choose the wrong order."], "values": {"formation_energy_eV_per_atom": -0.048, "energy_above_hull_meV_per_atom": 64, "cohesive_energy_eV_per_atom": 5.4, "band_gap_eV": 0.0, "states_at_fermi_level_per_eV_per_atom": 0.92, "unenhanced_sommerfeld_coefficient_mJ_per_K2_per_mol_of_atoms": 2.17, "density_g_per_cm3": 10.24, "volume_Å3_per_atom": 16.96, "magnetic_order": "antiferromagnetic", "kind_of_order_is_decided_in_this_method": true, "net_moment_μB_per_formula_unit": 0.0, "formation_energy_with_spin_orbit_eV_per_atom": -0.049, "band_gap_with_spin_orbit_eV": 0.0, "states_at_fermi_level_with_spin_orbit_per_eV_per_atom": 0.96, "dimensions_of_bonding": 3, "is_polar": false, "nearest_neighbours_Å": {"Ti–Zn": 2.76, "Ta–Ta": 2.78}, "neighbours": {"Ti": "4 Zn (2 at 2.76 and 2 at 3.03 Å), 4 Ti at 2.78 Å and 4 Ta (2 at 2.87 and 2 at 3.13 Å)", "Ta": "10 Ta at 2.78 to 3.51 Å and 4 Ti (2 at 2.87 and 2 at 3.13 Å)", "Zn": "8 Ti (4 at 2.76 and 4 at 3.03 Å) and 4 Zn at 2.78 Å [cuboctahedron]"}, "lowest_mixture_of_other_formulas": [{"formula": "Ti2Zn", "space_group": "I4/mmm", "share_of_atoms": 0.6, "formation_energy_eV_per_atom": -0.18, "structure_is_from": "the Materials Project"}, {"formula": "Ta", "space_group": "P-42_1m", "share_of_atoms": 0.4, "formation_energy_eV_per_atom": -0.01, "lies_below_the_elements_reference": true, "structure_is_from": "the Materials Project"}], "energy_above_that_mixture_meV_per_atom": 64}, "structure": {"cell": {"a": 3.508, "b": 4.305, "c": 22.461}, "sites": [["Ti", "8i", 0, 0, 0.4051], ["Ta", "8i", 0, 0, 0.1961], ["Zn", "4a", 0, 0, 0]], "relaxed_in": "r²SCAN", "before_relaxation": {"source": "a calculated one from the Alexandria database", "space_group": "Fmmm", "cell": {"a": 3.464, "b": 4.425, "c": 22.423}, "sites": [["Ti", "8i", 0, 0, 0.4026], ["Ta", "8i", 0, 0, 0.1962], ["Zn", "4a", 0, 0, 0]]}}, "repeats": [{"of": "relaxation and ground state", "report": ["VASP relaxed Ti₂Ta₂Zn again in r²SCAN, from our DFT code's structure but with its own starting spins, with VASP's own PAW files and energies of the elements. Our DFT code's values are in brackets.", "It has space group Fmmm, with a = 3.502 Å (3.508 Å), b = 4.308 Å (4.305 Å), c = 22.473 Å (22.461 Å), and no atom shifted by more than 0.004 Å within the cell.", "Formation energy: −0.050 eV per atom (−0.048).", "Volume: 16.95 Å³ per atom (16.96).", "Gap: 0.00 eV (0.00).", "Net moment: 0.00 μB per formula unit (0.00).", "Largest site moment: 0.63 μB (0.63).", "Magnetism: antiferromagnetic, with no net moment. Spins are parallel out to 3.50 Å, and opposed in all of the Ti–Ti pairs at 4.27 Å and in none at 4.31 Å. The spins form alternating (001) layers, 4.3 to 7.0 Å apart. The moments within atomic spheres, whose radii are about 0.4 of each atom's shortest bond and so grow with it, are Ti ±0.63, Ta ±0.04 μB.", "This is the lowest state found from 13 collinear starts. On the structure relaxed from parallel spins, rougher runs with fewer k-points give the states these energies in meV per Ti, by the share of Ti–Ti pairs that are opposed: this order (none at 2.77 Å, all at 4.24 Å, none at 4.27 Å and all at 7.18 Å), −1.2; none at 2.77 Å, none at 4.24 Å, none at 4.27 Å and all at 7.18 Å, −1.1; parallel, 0; none at 2.77 Å, all at 4.24 Å, none at 4.27 Å and none at 7.18 Å, +0.3. With each relaxed and with the full k-points, this state lies 4.9 meV per Ti below parallel spins. The list leaves out further states, from +27 up."], "run_times": {"this_calculation": ["The learned potential PET-OMat, finite-difference Hessian to precondition DFT's relaxation, 5 runs: from 8 s (10 atoms) to 11 s (5 atoms) on 4 vCPUs (AMD EPYC), summing to 46 s."]}}], "run_times": {"relaxation_and_ground_state": ["The learned potential PET-MAD, first guess at the structure, which DFT may not use (5 atoms): 14 s on 4 vCPUs (Intel Xeon).", "Our DFT code, r²SCAN single point, 13 runs: from 8 s (5 atoms, 513 k-points, spin-polarised, light settings) to 52 s (10 atoms, 288 k-points, spin-polarised, light settings) on 4 vCPUs (AMD EPYC), summing to 4.8 min.", "Our DFT code, r²SCAN single point, 5 runs (spin-polarised): from 12 s to 25 s (both of those: 10 atoms, 324 k-points, light settings) on 16 vCPUs (AMD EPYC), summing to 99 s.", "Our DFT code, r²SCAN relaxation, 5 runs (spin-polarised): from 12 s (5 atoms, 459 k-points, 7 steps) to 43 s (10 atoms, 588 k-points, 5 steps) on 16 vCPUs (AMD EPYC), summing to 1.9 min.", "Our DFT code, r²SCAN single point, 2 runs (10 atoms, 384 k-points, spin-polarised, light settings): 20 to 23 s each on 16 vCPUs (AMD EPYC).", "Our DFT code, r²SCAN single point, 2 runs (10 atoms, 297 k-points, spin-polarised, light settings): 49 to 59 s each on 4 vCPUs (AMD EPYC).", "Our DFT code, r²SCAN single point with band energies (5 atoms, 1,152 k-points, bands at 447 k-points, spin-polarised): 17 s on 16 vCPUs (AMD EPYC).", "Our DFT code, r²SCAN single point with density of states (5 atoms, 297 k-points, 2,376-point k-mesh for the density of states, spin-polarised): 16 s on 16 vCPUs (AMD EPYC).", "Our DFT code, r²SCAN+SOC single point with density of states (5 atoms, 297 k-points, 2,376-point k-mesh for the density of states): 29 s on 16 vCPUs (AMD EPYC).", "Together these used 1.9 vCPU-hours."]}}